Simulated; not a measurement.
{"formula": "La5PS4", "space_group": "I4/mmm", "property": "electric field gradients and quadrupole couplings", "method": {"name": "r²SCAN+rVV10", "program": "dft", "known_error": "In our tests on 74 crystals, 83 quadrupole couplings of various elements lay typically 10% from the measured ones, and within 25% four times in five, though small ones can be far off."}, "notes": ["The gradients are for atoms at rest. Vzz is the tensor's principal value of largest size. A coupling is the size of eQVzz/h, for the isotope's tabulated quadrupole moment Q (Stone, IAEA, INDC(NDS)-0833, 2021). A site's number counts its element's sites in the structure's order."], "caution": "Some of these results are doubtful; see the notes after them.", "values": {"sites": {"La1": {"Vzz_1e21_V_per_m2": 10.5, "asymmetry": 0.0, "Vzz_axis": "along c (towards a neighbouring S)", "isotope": "139La", "quadrupole_coupling_size_MHz": 52.1, "highest_NQR_line_MHz": 11.2}, "La2": {"Vzz_1e21_V_per_m2": -1.09, "asymmetry": 0.0, "Vzz_axis": "along c (towards a neighbouring S)", "isotope": "139La", "quadrupole_coupling_size_MHz": 5.42, "highest_NQR_line_MHz": 1.16}, "La3": {"Vzz_1e21_V_per_m2": -4.05, "asymmetry": 0.0, "Vzz_axis": "along c (along its bonds to P and S)", "isotope": "139La", "quadrupole_coupling_size_MHz": 20.2, "highest_NQR_line_MHz": 4.32}, "P": {"Vzz_1e21_V_per_m2": 0.2, "asymmetry": 0.0}, "S1": {"Vzz_1e21_V_per_m2": -0.15, "asymmetry": 0.0, "isotope": "33S", "quadrupole_coupling_size_MHz": 0.254, "highest_NQR_line_MHz": 0.127}, "S2": {"Vzz_1e21_V_per_m2": -0.27, "asymmetry": 0.0, "isotope": "33S", "quadrupole_coupling_size_MHz": 0.45, "highest_NQR_line_MHz": 0.225}}}, "structure": {"cell": {"a": 4.174, "c": 29.51}, "sites": [["La", "2a", 0, 0, 0], ["La", "4e", 0, 0, 0.2007], ["La", "4e", 0, 0, 0.4001], ["P", "2b", 0, 0, 0.5], ["S", "4e", 0, 0, 0.1008], ["S", "4e", 0, 0, 0.3]], "relaxed_in": "r²SCAN+rVV10", "starting_structure": "a calculated one from the Alexandria database"}, "ground_state": {"method": "r²SCAN+rVV10", "program": "dft", "energy_above_hull_meV_per_atom": 10, "magnetic_order": "none"}, "notes_on_the_results": {"notes": ["At La2, a coarser mesh of k-points changes the gradient by 7%.", "At P, S1 and S2, a coarser mesh of k-points may change the gradient by up to a quarter, or by 0.04 × 10²¹ V/m² where it is small."]}, "run_times": {"this_property": ["r²SCAN+rVV10 single point with electric field gradients, 2 runs (10 atoms): 13 s (675 k-points) and 16 s (1,600 k-points) on 16 vCPUs (AMD EPYC)."]}}